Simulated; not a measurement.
{"formula": "Ca2TiO4", "space_group": "Fddd", "property": "Seebeck coefficient against doping and temperature", "of": {"carriers": "holes"}, "method": {"name": "Boltzmann equation at a constant relaxation time, on HSE06's bands with spin–orbit coupling, as our own script fitted them to its levels and r²SCAN's", "program": "The DFT code and BoltzTraP2 26.3.1", "known_error": "In our only tests with gaps over 1 eV in r²SCAN, on three oxides and TiCoSb, whose gaps reach 2.2 eV, it fell short of all 14 measured coefficients, typically by a third."}, "notes": ["BoltzTraP2 interpolated the bands from 173 k-points that symmetry leaves distinct, and misses further points near the edges by about 1 meV.", "Each mass is that of one parabolic band with as many holes and the same conductivity or Seebeck coefficient.", "The values without an axis are for grains of all orientations side by side.", "While one sign of carrier conducts, the coefficient depends on how the relaxation time changes with energy, and not on its length. The second set of values has scattering in proportion to the density of states, which in doped crystals missed measurements by more, nearly always falling short, and sometimes had the wrong sign.", "Doping only moves the Fermi level in the static crystal's bands, which is crude at 10²¹ per cm³. Phonon drag and polarons are left out, and whether the crystal can be so doped or so heated isn't calculated.", "The remaining notes are on the crystal's structure and ground state.", "In a wide-gap oxide of Ti, V, Nb, Ta, Mo or W, the gap in r²SCAN is typically 0 to 15% below the measured edge of absorption, by our tests."], "caution": "Some of these results are doubtful; see the notes after them.", "values": {"net_doping_per_cm3": [1e+18, 1e+19, 1e+20, 1e+21], "seebeck_coefficient_microvolt_per_K": {"300 K": [714, 516, 322, 148], "600 K": [789, 591, 393, 196], "900 K": [824, 625, 427, 229]}, "seebeck_coefficient_with_scattering_by_density_of_states_microvolt_per_K": {"300 K": [610, 413, 222, 83], "600 K": [734, 535, 339, 159], "900 K": [787, 589, 391, 199]}, "seebeck_coefficient_by_axis_microvolt_per_K": {"a": {"300 K": [716, 518, 324, 147], "600 K": [790, 591, 393, 197], "900 K": [827, 629, 430, 233]}, "b": {"300 K": [716, 518, 324, 149], "600 K": [792, 593, 395, 199], "900 K": [826, 627, 429, 231]}, "c": {"300 K": [710, 512, 318, 148], "600 K": [786, 588, 390, 193], "900 K": [818, 620, 421, 222]}}, "conductivity_over_relaxation_time_1e18_per_ohm_m_s": {"300 K": [0.0093, 0.093, 0.91, 7.8], "600 K": [0.0064, 0.064, 0.63, 5.8], "900 K": [0.0049, 0.049, 0.48, 4.5]}, "conductivity_over_relaxation_time_by_axis_1e18_per_ohm_m_s": {"a": {"300 K": [0.011, 0.11, 1.1, 9.2], "600 K": [0.0074, 0.074, 0.74, 6.7], "900 K": [0.0057, 0.057, 0.56, 5.3]}, "b": {"300 K": [0.0078, 0.078, 0.77, 6.6], "600 K": [0.0055, 0.055, 0.54, 5.0], "900 K": [0.0042, 0.042, 0.42, 3.9]}, "c": {"300 K": [0.0094, 0.094, 0.91, 7.6], "600 K": [0.0063, 0.063, 0.62, 5.7], "900 K": [0.0047, 0.047, 0.46, 4.3]}}, "fermi_level_below_the_valence_band_top_eV": {"300 K": [-0.14, -0.08, -0.02, 0.05], "600 K": [-0.36, -0.24, -0.12, 0.01], "900 K": [-0.59, -0.42, -0.24, -0.05]}, "conductivity_mass_in_electron_masses": {"300 K": [3.0, 3.0, 3.1, 3.6], "600 K": [4.4, 4.4, 4.4, 4.9], "900 K": [5.8, 5.8, 5.8, 6.2]}, "seebeck_mass_in_electron_masses": {"300 K": [5.5, 5.5, 5.6, 6.0], "600 K": [4.9, 4.9, 4.9, 4.7], "900 K": [4.3, 4.3, 4.3, 4.1]}, "highest_power_factor_over_relaxation_time_1e10_W_per_m_K2_s": {"300 K": 17, "600 K": 22, "900 K": 24}, "doping_at_that_power_factor_per_cm3": {"300 K": 8e+20, "600 K": 1e+21, "900 K": 1e+21}, "seebeck_coefficient_at_that_power_factor_microvolt_per_K": {"300 K": 162, "600 K": 196, "900 K": 229}, "gap_of_these_bands_eV": 5.26}, "structure": {"origin_choice": 2, "cell": {"a": 6.374, "b": 10.242, "c": 12.304}, "sites": [["Ca", "16f", 0.125, 0.4365, 0.125], ["Ti", "8a", 0.125, 0.125, 0.125], ["O", "32h", 0.0361, 0.2596, 0.4498]], "relaxed_in": "r²SCAN", "starting_structure": "a calculated one from the Alexandria database"}, "ground_state": {"method": "r²SCAN", "program": "dft", "energy_above_hull_meV_per_atom": 47, "magnetic_order": "none"}, "notes_on_the_results": {"notes": ["The bands are r²SCAN's, corrected by a fit to HSE06's own levels at 38 k-points. Near the edges the fit misses a point that is left out of it by about 4 meV, on average.", "The bands have a gap of 5.26 eV, against a gap of 4.21 eV in r²SCAN with spin–orbit coupling.", "Within 0.3 eV of their top, the valence bands have maxima at a point near k = (0, 0.56, 0) (2 valleys) and at a point near k = (0.61, 0, 0) (2 valleys, 0.04 eV lower). Here k is in the reciprocal axes of the conventional cell. Valleys with a barrier of under 15 meV between them count as one.", "The highest power factor is sought among the dopings of 10¹⁷ to 10²¹ per cm³ that give the coefficient the carriers' own sign, and leave the Fermi level within 0.5 eV of the gap. At 600 and 900 K it is still rising at one of those limits.", "The remaining notes are on the crystal's structure and ground state.", "The crystal lies 47 meV per atom above another structure of this formula, one built by analogy with a form of Ca₂GeO₄, in space group Pnma."]}, "run_times": {"this_property": ["r²SCAN+SOC single point with band energies, 6 runs (14 atoms, 45 k-points): from 8 s (bands at 12 k-points) to 22 s (bands at 67 k-points) on 16 vCPUs, summing to 89 s.", "Gaussian-process model of a hybrid's correction to the bands, 3 runs: 1 to 2 s each on 4 vCPUs (AMD EPYC), summing to 4 s.", "HSE06+SOC single point with band energies, 2 runs (14 atoms, 3×3×3 k-mesh, light settings): 77 s (bands at 12 k-points) and 79 s (bands at 18 k-points) on 16 vCPUs (AMD EPYC).", "BoltzTraP2, band interpolation and Boltzmann transport (14 atoms, 12 bands, 173 irreducible k-points): 6 s on 4 vCPUs (AMD EPYC).", "BoltzTraP2, band interpolation and search for valleys (14 atoms, 12 bands, 173 irreducible k-points): 2 s on 4 vCPUs (AMD EPYC).", "Together these used 66 vCPU-minutes."]}}